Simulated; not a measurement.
{"formula": "Ni2HfGa", "space_group": "Fm-3m", "property": "magnetic order and moments", "units": {"net spin moment": "μB per formula unit"}, "notes": ["The measured volume is a single paper's, mostly at room temperature, and other papers' can differ from it by 1 or 2%.", "A ground state's magnetic order is among collinear orders.", "A ground state's net spin moment is of the spins alone.", "A hybrid's magnetic order is among a few collinear orders from r²SCAN's search.", "The starting structure is a measured one from the Crystallography Open Database, with 4 atoms in the primitive cell.", "Each ground state has the lowest of a few collinear magnetic orders, which needn't be the real crystal's.", "A method without structure_from relaxed the crystal itself. Its time sums all of its runs on this crystal, with any search of magnetic orders. A method with structure_from starts from that ground state, whose runs its time leaves out, and so does one with relaxed_again_from, which then relaxes the crystal by its own method. Runs on elements and free atoms, which many crystals share, are mostly left out too. Machines differ, so like runs' times can differ severalfold. K-points are counted before symmetry."], "calculated": {"the local density approximation": [{"method": "LDA", "program": "our DFT code", "values": {"magnetic order": "none", "net spin moment": 0.0}, "volume_above_measured_percent": -5.2, "vCPU_hours": 0.17, "longest_run": "Our DFT code, LDA relaxation (4 atoms, 16×16×16 k-mesh, 4 steps): 19 s on 4 vCPUs (Intel Xeon)"}], "GGAs": [{"method": "AM05", "program": "VASP 6.6.1", "values": {"magnetic order": "none", "net spin moment": 0.0}, "volume_above_measured_percent": -2.5}, {"method": "BLYP", "program": "our DFT code", "values": {"magnetic order": "none", "net spin moment": 0.0}, "volume_above_measured_percent": 6.7, "vCPU_hours": 0.16, "longest_run": "Our DFT code, BLYP single point (8 atoms, 256 k-points, spin-polarised, light settings): 13 s on 4 vCPUs (Intel Xeon)"}, {"method": "PBE", "program": "VASP 6.6.1", "values": {"magnetic order": "none", "net spin moment": 0.0}, "volume_above_measured_percent": 2.1}, {"method": "PBE", "program": "our DFT code", "values": {"magnetic order": "none", "net spin moment": 0.0}, "volume_above_measured_percent": 2.2, "vCPU_hours": 0.17, "longest_run": "Our DFT code, PBE relaxation (4 atoms, 16×16×16 k-mesh, 4 steps): 20 s on 4 vCPUs (Intel Xeon)"}, {"method": "PBEsol", "program": "our DFT code", "values": {"magnetic order": "none", "net spin moment": 0.0}, "volume_above_measured_percent": -2.1, "vCPU_hours": 0.18, "longest_run": "Our DFT code, PBEsol single point (8 atoms, 432 k-points, spin-polarised, light settings): 21 s on 4 vCPUs (Intel Xeon)"}, {"method": "PBEsol", "program": "VASP 6.6.1", "values": {"magnetic order": "none", "net spin moment": 0.0}, "volume_above_measured_percent": -2.2}, {"method": "revPBE", "program": "our DFT code", "values": {"magnetic order": "none", "net spin moment": 0.0}, "volume_above_measured_percent": 4.1, "vCPU_hours": 0.16, "longest_run": "Our DFT code, revPBE single point (8 atoms, 256 k-points, spin-polarised, light settings): 19 s on 4 vCPUs (Intel Xeon)"}, {"method": "RPBE", "program": "our DFT code", "values": {"magnetic order": "none", "net spin moment": 0.0}, "volume_above_measured_percent": 4.8, "vCPU_hours": 0.17, "longest_run": "Our DFT code, RPBE single point (8 atoms, 256 k-points, spin-polarised, light settings): 14 s on 4 vCPUs (Intel Xeon)"}], "GGAs with dispersion forces": [{"method": "BEEF-vdW", "program": "VASP 6.6.1", "values": {"magnetic order": "none", "net spin moment": 0.0}, "volume_above_measured_percent": 3.2}, {"method": "optB86b-vdW", "program": "VASP 6.6.1", "values": {"magnetic order": "none", "net spin moment": 0.0}, "volume_above_measured_percent": -0.4}, {"method": "optB88-vdW", "program": "VASP 6.6.1", "values": {"magnetic order": "none", "net spin moment": 0.0}, "volume_above_measured_percent": 1.3}, {"method": "PBE+D3", "program": "our DFT code", "values": {"magnetic order": "none", "net spin moment": 0.0}, "volume_above_measured_percent": -1.1, "vCPU_hours": 0.15, "longest_run": "Our DFT code, PBE+D3 relaxation (4 atoms, 9×9×9 k-mesh, 4 steps): 15 s on 4 vCPUs (Intel Xeon)"}, {"method": "rev-vdW-DF2", "program": "VASP 6.6.1", "values": {"magnetic order": "none", "net spin moment": 0.0}, "volume_above_measured_percent": 0.0}, {"method": "revPBE+D3", "program": "our DFT code", "values": {"magnetic order": "none", "net spin moment": 0.0}, "volume_above_measured_percent": -2.1, "vCPU_hours": 0.21, "longest_run": "Our DFT code, revPBE+D3 relaxation (4 atoms, 16×16×16 k-mesh, 4 steps): 28 s on 4 vCPUs (Intel Xeon)"}, {"method": "rVV10", "program": "VASP 6.6.1", "values": {"magnetic order": "none", "net spin moment": 0.0}, "volume_above_measured_percent": 3.5}, {"method": "vdW-DF-cx", "program": "VASP 6.6.1", "values": {"magnetic order": "none", "net spin moment": 0.0}, "volume_above_measured_percent": -1.7}, {"method": "vdW-DF2", "program": "VASP 6.6.1", "values": {"magnetic order": "none", "net spin moment": 0.0}, "volume_above_measured_percent": 9.3}, {"method": "vdW-DF3-opt2", "program": "VASP 6.6.1", "values": {"magnetic order": "none", "net spin moment": 0.0}, "volume_above_measured_percent": -0.3}], "meta-GGAs": [{"method": "LAK", "program": "VASP 6.6.1", "values": {"magnetic order": "none", "net spin moment": 0.0}, "volume_above_measured_percent": 3.0}, {"method": "MS2", "program": "VASP 6.6.1", "values": {"magnetic order": "none", "net spin moment": 0.0}, "volume_above_measured_percent": -2.6}, {"method": "OFR2", "program": "VASP 6.6.1", "values": {"magnetic order": "none", "net spin moment": 0.0}, "volume_above_measured_percent": -2.2}, {"method": "revTPSS", "program": "VASP 6.6.1", "values": {"magnetic order": "none", "net spin moment": 0.0}, "volume_above_measured_percent": -2.6}, {"method": "r²SCAN", "program": "our DFT code", "values": {"magnetic order": "none", "net spin moment": 0.0}, "volume_above_measured_percent": -1.0, "vCPU_hours": 0.23, "longest_run": "Our DFT code, r²SCAN single point (8 atoms, 256 k-points, spin-polarised, light settings): 27 s on 4 vCPUs (Intel Xeon)"}, {"method": "r²SCAN", "program": "VASP 6.6.1", "values": {"magnetic order": "none", "net spin moment": 0.0}, "volume_above_measured_percent": -1.4}, {"method": "r²SCAN", "program": "ABINIT 10.8.3", "values": {"magnetic order": "none", "net spin moment": 0.0}, "volume_above_measured_percent": -1.0}, {"method": "r²SCAN+D3", "program": "our DFT code", "values": {"magnetic order": "none", "net spin moment": 0.0}, "volume_above_measured_percent": -2.4, "vCPU_hours": 0.24, "longest_run": "Our DFT code, r²SCAN+D3 single point (8 atoms, 432 k-points, spin-polarised, light settings): 30 s on 4 vCPUs (Intel Xeon)"}, {"method": "r²SCAN+D4", "program": "our DFT code", "values": {"magnetic order": "none", "net spin moment": 0.0}, "volume_above_measured_percent": -1.7, "vCPU_hours": 0.23, "longest_run": "Our DFT code, r²SCAN+D4 single point (8 atoms, 432 k-points, spin-polarised, light settings): 23 s on 4 vCPUs (Intel Xeon)"}, {"method": "r²SCAN+rVV10", "program": "our DFT code", "values": {"magnetic order": "none", "net spin moment": 0.0}, "volume_above_measured_percent": -2.1, "vCPU_hours": 0.35, "longest_run": "Our DFT code, r²SCAN+rVV10 single point (8 atoms, 432 k-points, spin-polarised, light settings): 31 s on 4 vCPUs (Intel Xeon)"}, {"method": "r²SCAN-L", "program": "VASP 6.6.1", "caution": "Some of these results are doubtful; see the notes after them.", "values": {"magnetic order": "none", "net spin moment": 0.0}, "volume_above_measured_percent": 0.5, "notes_on_the_results": {"notes": ["No lower state came from starting with parallel or opposed spins. But a rougher run with a net moment of 1 μB held in the primitive cell lay 6.5 meV per atom lower, so a state with moments probably lies lower."]}}], "hybrid functionals": [{"method": "B3LYP", "program": "our DFT code", "qualified_as": {"magnetic order": "with moments that are too faint to trust"}, "values": {"magnetic order": "ferromagnetic", "net spin moment": 0.24}, "volume_above_measured_percent": 3.4, "vCPU_hours": 3.1, "longest_run": "Our DFT code, B3LYP relaxation (4 atoms, 432 k-points, spin-polarised, 4 steps): 5.0 min on 16 vCPUs (Intel Xeon)"}, {"method": "HSE06", "program": "our DFT code", "qualified_as": {"magnetic order": "its energy against the other sort of order wasn't established"}, "values": {"magnetic order": "ferromagnetic", "net spin moment": 0.41}, "volume_above_measured_percent": -0.2, "vCPU_hours": 3.7, "longest_run": "Our DFT code, HSE06 relaxation (4 atoms, 432 k-points, spin-polarised, 4 steps): 6.2 min on 16 vCPUs (Intel Xeon)"}, {"method": "HSE06+D3", "program": "our DFT code", "qualified_as": {"magnetic order": "its energy against the other sort of order wasn't established"}, "values": {"magnetic order": "ferromagnetic", "net spin moment": 0.46}, "volume_above_measured_percent": -4.4, "vCPU_hours": 3.0, "longest_run": "Our DFT code, HSE06+D3 relaxation (4 atoms, 432 k-points, spin-polarised, 4 steps): 5.0 min on 16 vCPUs (Intel Xeon)"}, {"method": "HSEsol", "program": "our DFT code", "qualified_as": {"magnetic order": "its energy against the other sort of order wasn't established"}, "values": {"magnetic order": "ferromagnetic", "net spin moment": 0.42}, "volume_above_measured_percent": -3.0, "vCPU_hours": 3.8, "longest_run": "Our DFT code, HSEsol relaxation (4 atoms, 432 k-points, spin-polarised, 4 steps): 5.2 min on 16 vCPUs (Intel Xeon)"}, {"method": "PBE0", "program": "our DFT code", "qualified_as": {"magnetic order": "with moments that are too faint to trust"}, "values": {"magnetic order": "ferromagnetic", "net spin moment": 0.21}, "volume_above_measured_percent": -0.3, "vCPU_hours": 4.5, "longest_run": "Our DFT code, PBE0 relaxation (4 atoms, 432 k-points, spin-polarised, 4 steps): 10 min on 16 vCPUs (Intel Xeon)"}, {"method": "r²SCAN0", "program": "our DFT code", "qualified_as": {"magnetic order": "with moments that are too faint to trust"}, "values": {"magnetic order": "ferromagnetic", "net spin moment": 0.21}, "volume_above_measured_percent": -2.0, "vCPU_hours": 2.9, "longest_run": "Our DFT code, r²SCAN0 relaxation (4 atoms, 432 k-points, spin-polarised, 4 steps): 3.8 min on 16 vCPUs (Intel Xeon)"}, {"method": "r²SCANh", "program": "our DFT code", "qualified_as": {"magnetic order": "its energy against the other sort of order wasn't established"}, "values": {"magnetic order": "ferromagnetic", "net spin moment": 0.49}, "volume_above_measured_percent": -1.5, "vCPU_hours": 3.3, "longest_run": "Our DFT code, r²SCANh relaxation (4 atoms, 432 k-points, spin-polarised, 3 steps): 6.3 min on 16 vCPUs (Intel Xeon)"}]}, "without_a_value": [{"methods": ["SCAN in VASP"], "why": "Our set-up doesn't run it."}, {"methods": ["PBE+U in our DFT code"], "why": "Our set-up doesn't run it: PBE+U's Hubbard U and elements' energies were fitted to oxides, and don't hold in an alloy."}]}